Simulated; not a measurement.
{"formula": "Mg2Pd3O8", "space_group": "C2/m", "property": "band gap", "method": {"name": "HSE06, without phonons or spin–orbit coupling, but for the values that name the coupling", "program": "dft", "known_error": "We have no test on such crystals, and in our tests on nine compounds of Pd, Pt or Ir without moments, none an oxide, fluoride or chloride, HSE06 missed the measured gap by 0.3 eV on average, either way."}, "notes": ["If this gap lies between the filled and the empty d levels of Pd, excitations within that shell can absorb light far below it.", "HSE06's band edges were sought on its k-mesh, at points where the ground state's bands lie at or near their edges, and where its own levels pointed to a narrower gap. So a place that symmetry doesn't fix is usually taken from those bands, and is only rough.", "Coordinates of k are in the reciprocal axes of the conventional cell."], "values": {"band_gap_eV": 2.71, "gap_type": "indirect", "valence_top_at": "zone-boundary point k = (1, 0, 0)", "conduction_bottom_at": "near k = (0.51, 0, −0.38)", "least_direct_gap_eV": 2.87, "least_direct_gap_at": "near k = (0.67, 0, −0.47)", "band_gap_with_spin_orbit_eV": 2.72}, "structure": {"cell": {"a": 9.783, "b": 5.93, "c": 5.168, "beta": 101.35}, "sites": [["Mg", "4i", 0.294, 0, 0.9124], ["Pd", "2a", 0, 0, 0], ["Pd", "4h", 0, 0.252, 0.5], ["O", "4i", 0.1061, 0, 0.3696], ["O", "4i", 0.3928, 0, 0.6151], ["O", "8j", 0.122, 0.228, 0.8628]], "relaxed_in": "r²SCAN", "starting_structure": "a calculated one from the Alexandria database"}, "ground_state": {"method": "r²SCAN", "program": "dft", "energy_above_hull_meV_per_atom": 32, "band_gap_eV": 1.38, "magnetic_order": "none"}, "notes_on_the_results": {"notes": ["The gap with spin–orbit coupling is HSE06's, plus the 0.01 eV that the coupling adds to the gap in r²SCAN on this structure."]}, "run_times": {"this_property": ["HSE06 single point with band energies (13 atoms, 135 k-points, bands at 10 k-points): 29 s on 16 vCPUs (AMD EPYC).", "r²SCAN+SOC single point with band energies (13 atoms, 72 k-points, with a search for the band edges over many further k-points): 15 s on 16 vCPUs (AMD EPYC).", "Together these used 12 vCPU-minutes.", "Of these, the runs added for a study of the band edges with spin–orbit coupling (methods run: r²SCAN+SOC) used 4.0 vCPU-minutes.", "A calculation may also rest on runs that weren't added for it."]}}